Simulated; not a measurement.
{"reaction": "Co(dmamp)2 → Co(dmamp) + dmamp", "what": "Loss of dmamp from bis(1-dimethylamino-2-methyl-2-propoxo)cobalt as a radical, in the gas", "ligands": {"dmamp": "1-dimethylamino-2-methyl-2-propoxo"}, "about": "Each species is calculated as one uncharged molecule in vacuum, in its lowest form found, whatever its form in a real solid, liquid or vapour. Molecules are chosen to fill series, and some have never been made.", "series": ["Loss of dmamp from M(dmamp)2 as a radical, in the gas", "Loss of X from CoX2 as a radical, in the gas"], "method": {"program": "The DFT code, in Gaussian basis sets, with all electrons and scalar relativity (X2C).", "structures": "Shapes, conformers and spins were searched with the learned potential OrbMol-v2. The lowest few of each spin were then relaxed in PBE0-D3(BJ), which also gave the harmonic vibrations. That used x2c-TZVPPall on C and H, and the energies' basis on other atoms.", "energies": "Single points on those structures, each with a search for lower electronic states, in x2c-TZVPPall (quadruple zeta from K on) with added diffuse functions, and with no counterpoise correction. Open shells are unrestricted, and so is a singlet where that lowers it. Each species has the spin that is lowest in ωB97M-V, which is the main method. ωB97M(2) is a double hybrid. Its second-order term can fail badly for a partly filled d shell, above all in the first row.", "thermal_terms": "An ideal gas at 1 bar, of rigid rotors with PBE0-D3(BJ)'s unscaled harmonic vibrations. The entropy of modes under about 100 cm⁻¹ is damped by Grimme's formula. Only one conformer counts, so entropies and free energies of floppy molecules are rough. All the methods share these terms, and the spin–orbit shift.", "charges_and_bond_orders": "Intrinsic charges and spin populations come from the DFT code's own form of intrinsic atomic orbitals, and bond orders are Wiberg–Mayer indices in similar orbitals.", "spin_orbit_coupling": "Only degenerate radicals' first-order lowering is counted, from their PBE0 orbitals, or for a free atom from the DFT code's built-in PBE atom."}, "check_against_measurements": "This reaction counts as unchecked, as the check had too few cases like it. On 30 measured transition metals' bond enthalpies (nearly all to F, Cl or methyl, and none of them to Zr or Hf), ωB97M-V is off by a mean of 18 kJ/mol (4.8%), and passes the marks that were set beforehand.", "check_of_the_search": "Of 139 random reactions that were searched again, with 2.5 times the effort and other random starts, 0 of 263 species and 2 of 32 saddles came out over 4 kJ/mol lower. The largest fall in a barrier was 41 kJ/mol (13%). The reaction enthalpies moved by a mean of 0.1 kJ/mol (0.04%). That leaves out 1 whose repeat hadn't ended.", "doubts": ["Some of these results are doubtful; see the notes after them."], "products_less_reactants": {"enthalpy_at_298_K_kJ_per_mol": {"ωB97M-V": 478.0, "PBE0-D3(BJ)": 446.5, "r²SCAN-D4": 464.7, "ωB97M(2)": 517.0}, "agreement": "The 4 values agree on its sign. They span 71 kJ/mol, or 15% of ωB97M-V's.", "its_parts_kJ_per_mol": {"ωB97M-V electronic energy": 493.3, "spin–orbit shift": 0.0, "PBE0-D3(BJ) zero-point energy": -19.3, "heating to 298 K": 4.0}, "PBE0-D3(BJ)_entropy_at_298_K_J_per_mol_K": 251, "ωB97M-V_Gibbs_energy_at_1_bar_kJ_per_mol": {"298 K": 403, "500 K": 351, "700 K": 300}, "D3(BJ)_dispersion's_part_of_PBE0's_value_kJ_per_mol": 26.7}, "the_broken_bond_in_PBE0-D3(BJ)": {"ligand": "dmamp", "binds": "by 2 of its 2 possible donor atoms", "distances_Å": {"Co–O": 1.816, "Co–N": 1.968}, "sum_of_those_bonds'_orders": 0.87, "ligand's_intrinsic_charge_e": -0.46, "ligand's_Bader_charge_e": -0.53, "electronic_energy_to_part_the_unrelaxed_fragments_kJ_per_mol": 522, "their_relaxation_afterwards_kJ_per_mol": {"the rest": -17, "the ligand": -43}}, "ceilings_on_the_rate": {"method": "A rough ceiling, as no path was searched: the equilibrium constant, times the rate at which the two products would rejoin if every collision of hard spheres 5 Å across did so, and at most kT/h. A barrier to rejoining, a change of spin or the need to line up makes the real rate lower, perhaps by powers of ten. It's the forward rate alone, in the high-pressure limit, so a small molecule at a reactor's pressure can be far slower, and a surface far faster. The rates aren't checked against measurements, and an error of 10 kJ/mol changes one 8-fold at 300 °C. The methods share their entropies, whose error can be tenfold too, and isn't in the spread.", "200 °C": {"log10_of_the_rate_per_s": {"ωB97M-V": -29.9, "PBE0-D3(BJ)": -26.4, "r²SCAN-D4": -28.4, "ωB97M(2)": -34.2}, "spread_across_methods_in_powers_of_ten": 7.8, "in_ωB97M-V": {"set_by": "the products' parting", "ΔH_kJ_per_mol": 477, "log10_of_the_prefactor_of_exp(−ΔH/RT)_per_s": 22.8}}, "300 °C": {"log10_of_the_rate_per_s": {"ωB97M-V": -20.7, "PBE0-D3(BJ)": -17.8, "r²SCAN-D4": -19.5, "ωB97M(2)": -24.2}, "spread_across_methods_in_powers_of_ten": 6.4, "in_ωB97M-V": {"set_by": "the products' parting", "ΔH_kJ_per_mol": 477, "log10_of_the_prefactor_of_exp(−ΔH/RT)_per_s": 22.8}}, "400 °C": {"log10_of_the_rate_per_s": {"ωB97M-V": -14.2, "PBE0-D3(BJ)": -11.8, "r²SCAN-D4": -13.2, "ωB97M(2)": -17.3}, "spread_across_methods_in_powers_of_ten": 5.5, "in_ωB97M-V": {"set_by": "the products' parting", "ΔH_kJ_per_mol": 476, "log10_of_the_prefactor_of_exp(−ΔH/RT)_per_s": 22.7}}}, "species": [{"species": "Co(dmamp)2", "name": "bis(1-dimethylamino-2-methyl-2-propoxo)cobalt", "formula": "C12H28CoN2O2", "spin": "doublet", "⟨S²⟩_in_ωB97M-V": 0.776, "spins_tried": ["doublet", "quartet"], "electronic_energies_of_other_low_spins_over_this_one_kJ_per_mol": {"quartet": {"ωB97M-V": 20.3, "PBE0-D3(BJ)": 10.9, "r²SCAN-D4": 44.3, "ωB97M(2)": 67.4}}, "starts_relaxed": {"by the learned potential": 66, "by DFT, until clearly higher": 5}, "in_PBE0-D3(BJ)": {"bonds_to_the_centre": [{"ligand": "dmamp", "count": 2, "binds": "by 2 of its 2 possible donor atoms", "distances_Å": {"Co–O": 1.816, "Co–N": 1.968}, "sum_of_those_bonds'_orders": 0.87, "ligand's_intrinsic_charge_e": -0.46}], "angles_degrees": {"N–Co–N": [179], "N–Co–O": [88, 92], "O–Co–O": [177]}, "centre's_charge_e": {"intrinsic": 0.93, "Bader": 1.06}, "centre's_intrinsic_spin_population": 0.96, "dipole_moment_D": 0.05, "highest_filled_level_eV": -5.17, "orbital_gap_eV": 4.92, "zero_point_energy_kJ_per_mol": 1057.5, "entropy_at_298_K_J_per_mol_K": 597, "strongest_harmonic_infrared_bands_[cm⁻¹,km/mol]": [[1190, 120], [1236, 147], [3014, 179], [3025, 161], [3043, 140]], "atoms_Å": "Co 0.000 0.000 0.000; O 1.034 1.432 0.425; C 1.542 2.158 -0.649; C 1.602 3.637 -0.280; C 2.959 1.679 -0.976; C 0.563 1.998 -1.821; N -0.015 0.637 -1.862; C 0.758 -0.274 -2.712; C -1.388 0.679 -2.376; H 0.611 3.988 0.012; H 2.275 3.772 0.569; H 1.965 4.253 -1.108; H 3.614 1.916 -0.136; H 2.987 0.598 -1.109; H 3.363 2.158 -1.872; H -0.268 2.681 -1.640; H 1.002 2.256 -2.793; H 0.735 0.066 -3.756; H 1.791 -0.317 -2.380; H 0.320 -1.267 -2.635; H -1.802 -0.326 -2.338; H -1.992 1.330 -1.747; H -1.404 1.057 -3.406; O -0.952 -1.483 -0.443; C -1.054 -2.458 0.547; C 0.027 -3.522 0.342; C -2.420 -3.132 0.457; C -0.959 -1.753 1.907; N -0.002 -0.625 1.866; C -0.436 0.449 2.765; C 1.352 -1.026 2.261; H -0.165 -4.045 -0.597; H 0.044 -4.259 1.149; H 1.015 -3.067 0.258; H -2.559 -3.885 1.238; H -2.520 -3.621 -0.513; H -3.210 -2.384 0.545; H -1.939 -1.318 2.112; H -0.715 -2.431 2.733; H 0.255 1.283 2.666; H -0.462 0.097 3.804; H -1.431 0.784 2.476; H 1.361 -1.357 3.308; H 1.705 -1.838 1.633; H 2.012 -0.170 2.136"}}, {"species": "Co(dmamp)", "name": "(1-dimethylamino-2-methyl-2-propoxo)cobalt", "formula": "C6H14CoNO", "spin": "triplet", "⟨S²⟩_in_ωB97M-V": 2.133, "spins_tried": ["singlet", "triplet", "quintet"], "electronic_energies_of_other_low_spins_over_this_one_kJ_per_mol": {"quintet": {"ωB97M-V": 23.4, "PBE0-D3(BJ)": 1.9, "r²SCAN-D4": 12.4, "ωB97M(2)": 32.8}, "broken-symmetry singlet (a mixture of spins, with ⟨S²⟩ = 0.92 in ωB97M-V)": {"ωB97M-V": 63.1, "PBE0-D3(BJ)": 62.1, "r²SCAN-D4": 60.8, "ωB97M(2)": 45.6}}, "starts_relaxed": {"by the learned potential": 58, "by DFT, until clearly higher": 3}, "in_PBE0-D3(BJ)": {"bonds_to_the_centre": [{"ligand": "dmamp", "count": 1, "binds": "by 2 of its 2 possible donor atoms", "distances_Å": {"Co–O": 1.826, "Co–N": 2.064}, "sum_of_those_bonds'_orders": 0.84, "ligand's_intrinsic_charge_e": -0.57}], "angles_degrees": {"N–Co–O": [95]}, "centre's_charge_e": {"intrinsic": 0.57, "Bader": 0.6}, "centre's_intrinsic_spin_population": 1.87, "dipole_moment_D": 4.84, "highest_filled_level_eV": -4.3, "orbital_gap_eV": 2.83, "zero_point_energy_kJ_per_mol": 524.1, "entropy_at_298_K_J_per_mol_K": 437, "strongest_harmonic_infrared_bands_[cm⁻¹,km/mol]": [[657, 64], [1227, 78], [3006, 176], [3041, 74], [3134, 58]], "atoms_Å": "Co 0.000 0.000 0.000; O 1.779 -0.347 -0.222; C 1.991 -1.717 -0.098; C 2.461 -2.046 1.321; C 3.080 -2.145 -1.081; C 0.716 -2.509 -0.509; N -0.568 -1.984 0.017; C -1.656 -2.340 -0.892; C -0.871 -2.517 1.346; H 1.788 -1.615 2.063; H 2.550 -3.122 1.496; H 3.439 -1.589 1.479; H 2.792 -1.872 -2.098; H 4.004 -1.620 -0.839; H 3.272 -3.221 -1.043; H 0.650 -2.431 -1.595; H 0.809 -3.574 -0.252; H -2.600 -1.954 -0.503; H -1.474 -1.902 -1.872; H -1.745 -3.430 -1.001; H -0.090 -2.247 2.049; H -0.956 -3.612 1.315; H -1.816 -2.103 1.698"}}, {"species": "dmamp", "name": "1-dimethylamino-2-methyl-2-propoxyl radical", "formula": "C6H14NO", "smiles": "CN(C)CC(C)(C)[O]", "spin": "doublet", "⟨S²⟩_in_ωB97M-V": 0.758}], "notes_on_the_results": {"doubts": ["The reaction energy by ωB97M(2) lies 39 kJ/mol outside the range of ωB97M-V, PBE0-D3(BJ) and r²SCAN-D4. Either side may be wrong, as where one determinant describes a species badly."]}, "run_times": ["search over shapes, conformers and spins, with the learned potential OrbMol-v2, 3 runs (22 to 45 atoms): 70 to 714 s each on 4 vCPUs (AMD EPYC).", "PBE0-D3(BJ) relaxations and vibrations, in the DFT code (45 atoms): 15,070 s on 16 vCPUs (AMD EPYC).", "single points in four functionals, with PBE0's charges and bond orders, in the DFT code, 2 runs (45 atoms): 1,056 to 1,070 s each on 16 vCPUs (AMD EPYC).", "PBE0-D3(BJ) relaxations and vibrations, in the DFT code, 2 runs (22 to 23 atoms): 129 to 2,002 s each on 8 vCPUs (AMD EPYC).", "single points in four functionals, with PBE0's charges and bond orders, in the DFT code, 4 runs (22 to 23 atoms): 93 to 1,372 s each on 8 vCPUs (AMD EPYC).", "PBE0-D3(BJ) single points of the two unrelaxed fragments, in the DFT code (23 atoms): 39 s on 16 vCPUs (AMD EPYC)."]}